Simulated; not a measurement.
{"formula": "BaSr(SO3)2", "space_group": "C2/c", "property": "orbital make-up of the electronic states", "method": {"name": "r²SCAN, with Löwdin's projections of the states", "program": "our DFT code", "known_error": "In our tests on 61 crystals, our DFT code and VASP agreed within 0.05 eV on a centre and 1 point on a share nine times in ten, but another choice of orbitals often changes a share by 10 to 60% of itself, and typically moves a centre by 0.1 eV, or by 0.3 for an early metal's d and 0.7 for a metal's p."}, "notes": ["Our DFT code projects the states on free atoms' orbitals, made orthogonal by Löwdin's method, and our own script averages over energy, so counts and shares are approximate.", "A shell's centre is the mean energy of the middle 80% of its filled states, over all its element's atoms, and its marks are the means around their 10% and 90% points. Its count includes its share of the bonds, so a formally empty shell has one too.", "What a shell has below the lowest energy that is counted, as in the 2s bands of N, O and F, is left out, so its count can be short.", "Energies are from the valence-band top, and states are counted down to −12 eV, or −17 for Ba 5p. A shell may have gaps between its marks, so its centre is a mean and needn't be a level. Weight in a distant band can pull a mark far out, and the centre too.", "The shares of the highest filled and the lowest empty state are means over any states that are degenerate with them. Those within 0.3 eV can differ, since a flatter band nearby can outweigh that state.", "The rest of the states lies in shells that aren't named, such as most elements' outer s, or in no orbital, as between the atoms. Most metals' empty p shells aren't projected on, so their neighbours' counts and shares take in part of that weight.", "The empty d shells of Ba and Sr are projected on for the shares, and not for the counts.", "The d shells of Ba and Sr are wide enough to take in part of the neighbours' states, so their weight in the filled states can be too high.", "These states are calculated without spin–orbit coupling, which would split Ba 5p.", "The remaining notes are on the crystal's structure and ground state.", "The gap in r²SCAN is typically 20 to 30% too narrow, by our tests."], "values": {"filled_shells": {"Ba 5p": {"electrons_per_atom": 6.0, "centre_eV": -11.43, "lower_mark_eV": -11.6, "upper_mark_eV": -10.3}, "S 3p": {"electrons_per_atom": 2.1, "centre_eV": -5.37, "lower_mark_eV": -7.1, "upper_mark_eV": -0.5}, "O 2p": {"electrons_per_atom": 5.0, "centre_eV": -3.53, "lower_mark_eV": -7.2, "upper_mark_eV": -1.2}}, "shares_within_0.3_eV_of_the_valence_band_top_percent": {"O 2p": 57, "S 3p": 23, "Ba 5d": 3, "Sr 4d": 1, "the rest": 17}, "shares_within_0.3_eV_of_the_conduction_band_bottom_percent": {"S 3p": 28, "Ba 5d": 26, "O 2p": 15, "Sr 4d": 10, "the rest": 21}, "shares_of_the_highest_filled_state_percent": {"O 2p": 54, "S 3p": 26, "Ba 5d": 1, "Sr 4d": 1, "the rest": 18}, "shares_of_the_lowest_empty_state_percent": {"S 3p": 25, "Ba 5d": 23, "Sr 4d": 18, "O 2p": 14, "the rest": 21}}, "structure": {"cell": {"a": 8.63, "b": 10.676, "c": 7.263, "beta": 108.18}, "sites": [["Ba", "4e", 0, 0.1485, 0.25], ["Sr", "4e", 0, 0.5678, 0.25], ["S", "8f", 0.2079, 0.1349, 0.7883], ["O", "8f", 0.1063, 0.3725, 0.1031], ["O", "8f", 0.186, 0.0361, 0.6285], ["O", "8f", 0.1852, 0.2614, 0.685]], "relaxed_in": "r²SCAN", "starting_structure": "a calculated one from the Alexandria database"}, "ground_state": {"method": "r²SCAN", "program": "our DFT code", "energy_above_hull_meV_per_atom": 121, "magnetic_order": "none"}, "notes_on_the_results": {"notes": ["The highest energy at which Ba 5p holds most of the states is −11.32 eV, and the next band begins 1.00 eV above that."]}, "run_times": {"this_property": ["Our DFT code, r²SCAN single point with density of states, 2 runs (20 atoms, 4×4×4 k-mesh, 648-point k-mesh for the density of states): 39 to 42 s each on 16 vCPUs (AMD EPYC).", "Of these, the runs added for the analysis of the shells (methods run: r²SCAN) used 10 vCPU-minutes.", "Of these, the runs added for the analysis of the band edges (methods run: r²SCAN) used 11 vCPU-minutes.", "A calculation may also rest on runs that weren't added for it."]}}